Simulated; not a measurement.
{"formula": "Cu2BeSiTe4", "space_group": "I-42m", "property": "point defect", "of": {"defect": "Cu vacancy"}, "method": {"name": "HSE06 supercell at one k-point, with the atoms held where r²SCAN+rVV10 left them after a search in PBEsol, and corrected for its size", "program": "VASP 6.6.1, with our DFT code for the band gap and the permittivities, and pydefect 0.10.1 for the correction", "known_error": "This sort of defect wasn't checked systematically, but donors' levels deeper than 0.1 eV were 0.3 eV from measured ones on average, and anion vacancies' 0.5 eV."}, "notes": ["Charges from +1 to −1 were calculated, in a supercell of 48 atoms whose images lie 10.9 Å apart. There, at one mean-value k-point, away from Γ, VASP relaxed six defect structures with PBEsol, and then, with r²SCAN+rVV10, the best at each charge that the defect held. A relaxation stops, often at its first step in the second functional, once it is predicted to gain under 4 meV more in the first or 8 meV in the second, and that gain is counted. One that runs out of steps may have up to 50 meV left. The size correction (after Kumagai and Oba) uses a static permittivity of 11.9 to 12.0 by axis.", "A shallow level's depth isn't the hybrid's own, since the model takes its mass and permittivity from the study in r²SCAN.", "The remaining notes are on the crystal's structure and ground state.", "The ground state's two gaps alone don't show whether spin–orbit coupling has inverted the bands.", "r²SCAN+rVV10 puts Cu's and Ag's filled d levels too high, so such a compound's gap is typically 0.6 to 1.1 eV too narrow, and can close.", "With spin–orbit coupling a gap in r²SCAN+rVV10 is usually too narrow, unless the bands are inverted, so it needn't be nearer the real one than the gap without."], "caution": "Some of these results are doubtful; see the notes after them.", "structure": {"cell": {"a": 5.786, "c": 11.838}, "sites": [["Cu", "4d", 0, 0.5, 0.25], ["Be", "2a", 0, 0, 0], ["Si", "2b", 0, 0, 0.5], ["Te", "8i", 0.244, 0.244, 0.1245]], "relaxed_in": "r²SCAN+rVV10", "starting_structure": "a calculated one, made by putting other elements into a structure from the Materials Project or the Crystallography Open Database and relaxing it with the learned potential PET-OMat"}, "values": {"host_band_gap_eV": 0.82, "stable_charges": [0, -1], "transition_levels": [{"charges": "0/-1", "above_valence_band_eV": 0.04, "below_conduction_band_eV": 0.78, "kind": "shallow acceptor"}]}, "ground_state": {"method": "r²SCAN+rVV10", "program": "our DFT code", "energy_above_hull_meV_per_atom": 33, "magnetic_order": "none"}, "notes_on_the_results": {"notes": ["VASP then ran HSE06 on two of the defect's structures and on the perfect cell, with the atoms held. Those are the states that were stable in r²SCAN or might become so, and the hybrid hasn't tested any other charge. The valence-band top is the perfect cell's highest level, moved by r²SCAN's step from its k-point to the true top, and the gap of 0.8 eV is HSE06's by our DFT code. These values leave out spin–orbit coupling, which narrows the ground state's gap by 0.16 eV.", "As the Fermi level rises through the gap, the defect's charge goes from 0 to −1. (0/−1) is shallow: no deeper state of its hole was found, and a hydrogen-like model with a calculated band mass of 0.37 free-electron masses binds it by roughly 0.035 eV. No positive state was found to be stable in the gap.", "Counting from the valence-band top, the study from r²SCAN+rVV10's energies, in the same gap, has (0/−1) shallow, about 0.035 eV from the valence-band top by a hydrogen-like model.", "At a charge of −1, its 4 nearest Te (at first 2.53 Å away) move about 0.15 Å inwards.", "In HSE06 some of the charge is in a band at a charge of 0, so that state is left out.", "These further numbers aren't settled. A state at a charge of 0 isn't counted, since some of the charge is in a band. If it is counted, then by HSE06's own states, at 0 and −1, (0/−1) lies 0.08 eV inside the valence band. The energy of so spread a hole depends on the cell. At its one k-point, the perfect crystal's highest filled level lies 0.36 eV below the valence-band top, and the hole gains up to 0.11 eV by exchange with itself."]}, "run_times": {"this_property": ["Our DFT code, r²SCAN single point, 2 runs (8 atoms): 6 s (75 k-points) and 17 s (200 k-points) on 4 vCPUs.", "Our DFT code, r²SCAN single point with band energies, 3 runs (8 atoms): from 8 s (5×5×5 k-mesh, bands at 4 k-points) to 18 s (147 k-points, bands at 71 k-points) on 4 vCPUs, summing to 35 s.", "Our DFT code, HSE06 single point with band energies (8 atoms, 75 k-points, bands at 3 k-points): 89 s on 16 vCPUs (AMD EPYC).", "Our DFT code, HSE06 single point (8 atoms, 75 k-points): 22 s on 16 vCPUs (AMD EPYC).", "Our DFT code, r²SCAN DFPT Γ-point phonons, permittivity and Born charges with their ground state (8 atoms, 200 k-points, further k-points of its own for the field's response): 2.7 min on 4 vCPUs (AMD EPYC 9R45).", "pydefect, finite-size charge corrections, 6 runs: 2 to 3 s each on 4 vCPUs (AMD EPYC), summing to 13 s.", "Its runs, timed or not, include those on the perfect crystal, and the semilocal search for the defect's structures."]}}